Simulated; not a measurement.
{"material": "amorphous Ba₄₀B₃₄Si₂₆ oxide", "nominal_atomic_percent": {"B": 13.99, "Ba": 16.46, "O": 58.85, "Si": 10.7}, "how_its_cells_were_made": "The learned potential PET-MAD-S 1.6 cooled 6 melts of about 100 atoms (starting temperature 4100 to 4500 K) at 110 to 120 K/ps, with its pressure corrected to DFT's, to 45% of their starting temperature, and then to 300 K in a few ps. VASP, in r²SCAN+rVV10 without spin, then relaxed each glass's atoms and volume at 0 K. Springs kept the hot anions from pairing. So fast a quench leaves more disorder than a real glass has, and the composition may really crystallise or unmix.", "caution": "Some of these results are doubtful; see the notes after them.", "cell": "Number 5 of 6. One cell's values scatter about the glass's.", "atoms_in_the_cell": {"B": 14, "Ba": 17, "O": 60, "Si": 11}, "structure": {"method": "A learned potential's quench, last relaxed in r²SCAN+rVV10 by our DFT code.", "cubic_cell_side_angstrom": 11.511, "positions_angstrom": {"B": [[2.08, 3.59, 5.46], [4.88, 9.62, 6.68], [5.76, 3.38, 0.48], [0.48, 2.46, 0.61], [7.49, 6.42, 11.0], [10.4, 4.63, 7.71], [6.32, 5.7, 4.04], [3.38, 10.35, 4.71], [7.39, 1.29, 4.05], [8.29, 7.28, 4.39], [10.58, 2.81, 3.54], [2.37, 4.29, 7.94], [10.65, 9.83, 4.04], [1.04, 9.37, 5.32]], "Ba": [[9.05, 3.94, 0.62], [1.3, 0.27, 2.77], [1.09, 6.55, 9.9], [5.66, 7.53, 1.76], [10.87, 9.99, 8.85], [3.06, 4.2, 2.49], [3.61, 6.88, 5.67], [4.43, 1.51, 5.95], [7.83, 3.7, 6.7], [7.88, 10.65, 6.29], [5.19, 0.35, 1.69], [0.21, 6.43, 3.9], [5.98, 9.59, 9.65], [2.95, 1.27, 10.08], [0.31, 1.28, 6.56], [9.99, 8.23, 1.05], [4.69, 5.25, 9.79]], "O": [[10.7, 10.59, 11.33], [10.13, 7.54, 9.72], [2.77, 11.25, 0.73], [9.32, 7.25, 3.59], [10.65, 1.69, 4.11], [2.93, 5.49, 7.87], [1.27, 8.11, 5.56], [9.59, 0.82, 7.79], [10.94, 4.4, 8.98], [10.54, 3.91, 2.92], [6.41, 3.97, 1.59], [2.1, 2.43, 4.77], [6.04, 8.6, 6.68], [4.22, 9.47, 5.34], [8.97, 0.14, 1.56], [4.71, 9.52, 0.56], [5.06, 2.65, 3.52], [6.98, 6.89, 4.02], [8.16, 10.73, 9.14], [8.17, 5.72, 9.91], [5.38, 10.89, 6.97], [11.38, 9.43, 3.01], [5.62, 0.73, 10.45], [2.13, 8.64, 0.51], [1.93, 3.89, 9.25], [5.0, 2.77, 8.76], [2.02, 4.83, 4.98], [8.07, 6.35, 0.69], [3.26, 10.02, 10.0], [1.67, 2.4, 1.14], [2.7, 7.07, 2.74], [11.21, 9.95, 5.33], [6.32, 7.04, 10.72], [7.45, 1.87, 8.8], [0.12, 3.47, 11.18], [7.23, 11.5, 3.57], [4.48, 3.09, 0.44], [10.96, 1.57, 0.94], [1.48, 8.64, 8.66], [0.42, 1.74, 9.19], [9.57, 5.77, 7.69], [5.03, 5.63, 3.72], [6.45, 5.94, 6.83], [0.62, 6.62, 1.12], [3.14, 6.22, 0.25], [7.2, 1.57, 5.34], [7.94, 7.74, 8.21], [7.61, 2.25, 3.05], [3.94, 9.06, 7.71], [9.2, 1.21, 10.59], [7.07, 4.5, 4.14], [10.48, 3.81, 6.69], [9.34, 10.3, 3.91], [1.98, 10.36, 4.99], [2.2, 3.37, 6.92], [6.61, 3.19, 10.89], [8.31, 7.72, 5.72], [2.12, 11.15, 7.93], [7.6, 9.44, 1.95], [3.79, 11.3, 3.87]], "Si": [[2.64, 9.73, 8.46], [3.18, 9.82, 0.13], [8.64, 0.75, 9.08], [0.42, 3.25, 9.58], [8.31, 10.64, 2.66], [2.17, 7.12, 1.23], [6.08, 2.06, 9.71], [9.98, 0.41, 0.29], [9.01, 6.72, 8.92], [7.09, 7.39, 6.82], [6.41, 3.37, 3.14]]}}, "density": {"method": "The volume that VASP's r²SCAN+rVV10 gave after the learned potential's quench.", "known_error": "It was 4% from the measured density (root mean square) in 45 oxide glasses and dense films.", "g_per_cm3": 4.09}, "thermal_conductivity": {"method": "Calculated by the harmonic theory of Allen and Feldman, in r²SCAN+rVV10 without spin, by our plane-wave PAW DFT code. That relaxed the cell's atoms again at its volume, to 0.003 eV/Å, and found its force constants by perturbation theory, at 500 eV and Γ. They were interpolated to 4×4×4 wavevectors, with the long-ranged forces of the Born charges. A mode's diffusivity sums its couplings to the others by the heat flux, and we gave that sum's delta function a Gaussian's standard deviation of 1.2 meV, which is four spacings of the lower half of the modes. The modes have Bose–Einstein statistics, and the structure is frozen at every temperature. Anharmonicity, the long free paths of sound waves, any electrons' heat and a film's interfaces are left out.", "known_error": "It usually reads low, and it failed its check on films. For about 55 bulk oxide glasses at room temperature, it gave a median 0.8 of the measured value, and 0.65 to 1.1 for eight in ten. About a quarter of those were measured as diffusivities, which we multiplied by our own heat capacities. For 19 oxide and nitride films the median was 0.8 too, but that range was 0.5 to 1.6, and it predicted the changes between one laboratory's films no better than assuming none. In–Zn and In–Ga–Zn oxides read 0.45 to 0.75, and no oxide of Hf or Zr could be checked. Other temperatures are nearly unchecked, and the cold values can be much lower still, as Si₃N₄'s was at 100 K.", "at_300_k_w_per_m_k": 0.404, "along_x_y_and_z_at_300_k_w_per_m_k": [0.409, 0.389, 0.412], "by_temperature_w_per_m_k": {"100 K": 0.274, "150 K": 0.33, "200 K": 0.363, "250 K": 0.386, "300 K": 0.404, "400 K": 0.428, "500 K": 0.444, "600 K": 0.455}}, "dielectric_response": {"method": "Perturbation theory in r²SCAN+rVV10 by our DFT code, on a shifted 2×2×2 mesh, with the ions' part from the harmonic modes at Γ. One soft mode can dominate that part in a cell.", "known_error": "These weren't themselves checked against measurements. In 356 oxide cells both constants were a median 2% above those of a method in VASP, whose static constant erred by about 25% against measured oxides. That one was 1.6 to 1.8 times too high for five of nine films with much La or Zr, and only 0.4 to 0.6 of the four highest measured constants, those of Nb₂O₅, SrTa₂O₆, LaLuO₃ and a bismuth borate.", "electronic_dielectric_constant": 2.79, "static_dielectric_constant": 9.5, "mean_born_charges_e": {"B": 2.07, "Ba": 2.64, "O": -1.79, "Si": 3.06}}, "notes_on_the_results": {"caution": ["In this cell, as last relaxed in r²SCAN+rVV10 by our DFT code, boron has only two neighbours within 2 Å at 1 of 14 sites. The learned potential's fast quench often leaves such atoms, which a real glass needn't have. In r²SCAN+rVV10, cells with them typically have a harmonic mode at 1,800 to 2,100 cm⁻¹, which cells without them lack."]}, "run_times": ["r²SCAN+rVV10 relaxation, perturbation theory with a field and Allen–Feldman sums in our DFT code (102 atoms): 530 s on 16 vCPUs (AMD EPYC)."]}